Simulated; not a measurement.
{"formula": "ZnS", "space_group": "R3m", "property": "Raman spectrum", "method": {"name": "harmonic modes at Γ, from force constants, Born charges and Raman tensors by perturbation theory in r²SCAN, with Placzek's formula for a powder's areas at 532 nm and 300 K, off resonance", "program": "The DFT code, with our own scripts for the modes, their symmetries and their areas", "known_error": "In our tests on 40 insulators, half of 110 measured Raman lines were met within 1.4%, and nine in ten within 7%."}, "notes": ["Strongest means of largest area. Widths aren't calculated, and a narrow line may stand taller.", "Polar modes are given at their transverse frequencies, with only the Raman area that is scattered near those. Their longitudinal and oblique waves scatter at other frequencies, and are left out of the lines, the total and the shares.", "Stability away from Γ wasn't calculated.", "The remaining notes are on the crystal's structure and ground state.", "The gap in r²SCAN is typically 20 to 30% too narrow, by our tests."], "caution": "Some of these results are doubtful; see the notes after them.", "structure": {"cell": {"a": 3.807, "c": 46.802}, "sites": [["Zn", "3a", 0, 0, 0], ["Zn", "3a", 0, 0, 0.1334], ["Zn", "3a", 0, 0, 0.2667], ["Zn", "3a", 0, 0, 0.4001], ["Zn", "3a", 0, 0, 0.5335], ["S", "3a", 0, 0, 0.0499], ["S", "3a", 0, 0, 0.1833], ["S", "3a", 0, 0, 0.3166], ["S", "3a", 0, 0, 0.45], ["S", "3a", 0, 0, 0.5834]], "relaxed_in": "r²SCAN", "starting_structure": "a measured one from the Crystallography Open Database"}, "values": {"lines_allowed_by_symmetry": 18, "strongest_line_cm-1": null, "strongest_line_percent_of_area": null, "strongest_line_efficiency_1e-9_per_cm_per_sr": null, "total_efficiency_1e-9_per_cm_per_sr": null, "lines": [{"frequency_cm-1": 50, "symmetry": "E", "area_percent_of_strongest": null, "kinetic_energy_and_motion": "Zn 70%, S 30%"}, {"frequency_cm-1": 70, "symmetry": "E", "area_percent_of_strongest": null, "kinetic_energy_and_motion": "Zn 75%, S 25%"}, {"frequency_cm-1": 70, "symmetry": "E", "area_percent_of_strongest": null, "kinetic_energy_and_motion": "Zn 75%, S 25%"}, {"frequency_cm-1": 272, "symmetry": "A1", "area_percent_of_strongest": null, "kinetic_energy_and_motion": "S 67%, Zn 33%; stretches Zn–S"}, {"frequency_cm-1": 275, "symmetry": "E", "area_percent_of_strongest": null, "kinetic_energy_and_motion": "S 67%, Zn 33%; stretches Zn–S"}, {"frequency_cm-1": 276, "symmetry": "E", "area_percent_of_strongest": null, "kinetic_energy_and_motion": "S 70%, Zn 30%; stretches Zn–S"}, {"frequency_cm-1": 281, "symmetry": "E", "area_percent_of_strongest": null, "kinetic_energy_and_motion": "S 75%, Zn 25%; stretches Zn–S"}, {"frequency_cm-1": 339, "symmetry": "A1", "area_percent_of_strongest": null, "kinetic_energy_and_motion": "S 92%; stretches Zn–S"}, {"frequency_cm-1": 341, "symmetry": "A1", "area_percent_of_strongest": null, "kinetic_energy_and_motion": "S 76%, Zn 24%; stretches Zn–S"}], "other_lines_cm-1": [50, 119, 120, 187, 188, 277, 284, 339, 341], "optical_modes_by_where_symmetry_allows_them": {"Raman and infrared": "9A1 + 9E"}, "mean_electronic_permittivity": 5.4}, "measured": ["Measured on ZnS (phase not stated): electronic permittivity 5.1 (from n squared).", "Measured on ZnS (F-43m): electronic permittivity 5.13."], "ground_state": {"method": "r²SCAN", "program": "dft", "energy_above_hull_meV_per_atom": 0, "magnetic_order": "none"}, "notes_on_the_results": {"notes": ["Of the 18 lines, 9 are described in full.", "The program's own bound on the numerical error of the Raman tensors, in r²SCAN, stayed over a quarter of their largest entry on the meshes that were tried. So the lines' areas are unsettled, and nothing that rests on them counts as a value.", "Its lines under 50 cm⁻¹ aren't counted among the strongest, in the shares or in the efficiencies. They lie close to the laser's own line, and their areas go nearly as the inverse square of an unsure frequency. As calculated, and in percent of the strongest line above 50 cm⁻¹, those areas are 1 at 50 and 5 at 50 cm⁻¹.", "By the unsettled areas, the line of largest area above 50 cm⁻¹, at 281 cm⁻¹ and of symmetry E, has an efficiency of 14.4 × 10⁻⁹ per cm and steradian, and 37% of the area of all the transverse lines above 50 cm⁻¹. Together, they have 39.3 in the same unit.", "The Raman tensors hadn't settled with the k-points and the real-space grids. The DFT code bounds their error by 25% of the largest entry, and a strength goes as their square.", "With a least direct gap of only 2.76 eV in r²SCAN, the Raman strengths are rough, and in our test a gap of 1.2 eV gave ZnO the wrong strongest line. They grow fast as a gap narrows, so any error in the gap shows in them, and a laser of 2.33 eV that is near the real gap, or above it, gives other strengths, by resonance."]}, "run_times": {"this_property": ["r²SCAN DFPT Γ-point phonons, permittivity and Born charges with their ground state (10 atoms, 100 k-points, 240-point k-mesh for the field's response in a reduced basis): 8.2 min on 16 vCPUs (Intel Xeon).", "r²SCAN DFPT Raman tensors and χ⁽²⁾ with their ground state, 2 runs (10 atoms): 8.5 min (128 k-points, 128-point k-mesh for the field's response in a reduced basis) and 37 min (64 k-points, 320-point k-mesh for the field's response in a reduced basis) on 16 vCPUs.", "Together these used 14 vCPU-hours."]}}